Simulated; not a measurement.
{"formula": "Ni3OF5", "space_group": "P1", "property": "band gap", "method": {"name": "HSE06, without phonons or spin–orbit coupling", "program": "dft", "known_error": "In our tests on 44 magnetic insulators of 3d metals, HSE06 missed the measured gap, mostly an edge of absorption, by 0.7 eV on average, and was usually too wide."}, "notes": ["Whether the gap is direct is judged in the zone of the magnetic cell, which is twice as large as the crystal's primitive cell and folds its bands.", "Excitations within a partly filled d shell can absorb light far below this gap.", "The remaining notes are on the crystal's structure and ground state.", "r²SCAN+U can choose the wrong magnetic order, or give one to a crystal that really has none."], "values": {"band_gap_eV": 2.91, "gap_type": "direct", "least_direct_gap_eV": 2.91, "sizes_of_the_largest_moments_within_atomic_spheres_μB": {"Ni": 1.84, "O": 0.83}}, "structure": {"cell": {"a": 5.561, "b": 5.573, "c": 7.249, "alpha": 72.24, "beta": 72.31, "gamma": 72.37}, "sites": [["Ni", "1a", 0, 0, 0], ["Ni", "1a", 0.0048, 0.0119, 0.4965], ["Ni", "1a", 0.3264, 0.3349, 0.1734], ["Ni", "1a", 0.3452, 0.3446, 0.6704], ["Ni", "1a", 0.6666, 0.6651, 0.8293], ["Ni", "1a", 0.682, 0.6534, 0.3425], ["O", "1a", 0.5744, 0.5659, 0.632], ["O", "1a", 0.9771, 0.3611, 0.3356], ["F", "1a", 0.0366, 0.645, 0.6671], ["F", "1a", 0.1086, 0.1101, 0.7012], ["F", "1a", 0.2333, 0.2324, 0.9676], ["F", "1a", 0.3038, 0.6976, 0.0006], ["F", "1a", 0.3767, 0.962, 0.3349], ["F", "1a", 0.4391, 0.4324, 0.3701], ["F", "1a", 0.6423, 0.0336, 0.67], ["F", "1a", 0.6952, 0.3025, 0.0046], ["F", "1a", 0.768, 0.7634, 0.037], ["F", "1a", 0.906, 0.8984, 0.2985]], "relaxed_in": "r²SCAN+U (U = 2.4 eV on Ni)", "starting_structure": "a calculated one from the Alexandria database"}, "ground_state": {"method": "r²SCAN+U", "program": "dft", "energy_above_hull_meV_per_atom": 68, "band_gap_eV": 1.38, "magnetic_order": "antiferromagnetic"}, "run_times": {"this_property": ["HSE06 single point with band energies (36 atoms, 20 k-points, bands at 6 k-points, spin-polarised): 2.5 min on 32 vCPUs (Intel Xeon)."]}}